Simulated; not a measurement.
{"title": "Electromigration: the electrons' wind on Zr as it jumps into a vacancy of Al3Zr", "method": "Plane-wave PAW DFT, at 570 eV with a Fermi–Dirac smearing of 0.1 eV and no spin–orbit coupling, in a cell of 72 sites at the cold lattice. r²SCAN relaxed this named jump's ends, from shaken starts, and its path, by a nudged elastic band of five images that also tried three routes to the side, and searched its start and top for lower electronic states. Other routes through the crystal weren't searched here. On a spline through that band, and with no further relaxation, 33 images gave self-consistent Hamiltonians on 4×4×4 k-points, which the program projected on s, p and d orbitals on 2×2×2. The highest energy is that of a parabola through the top three. The wind is from our own script, and not from that program. It sets each Hamiltonian into the infinite crystal, solves for the scattered waves at the Fermi level (broadened by 0.06 eV) to all orders, fills them as a current would with one relaxation time for all, and sums their work on the atom and its yielding neighbours. Between images it interpolates the Hamiltonians by a cubic, and takes more points of that wherever the force peaks. PBEsol, RPBE and LAK take the same path, scaled to each one's own volume of the crystal, and start from the same spin state. This is a jump in the bulk, whereas atoms in a thin line mostly move along its boundaries and faces. LAK's energies aren't given.", "our tests": "From cells of 64 sites to ones of 108 or 125, r²SCAN's K changed by 1 to 11% for the own atoms of Al, Cu and Mo, by 9 µΩ·cm (over half of a value near zero) for Rh's, and by 40% for Ni in NiAl. From about 100 sites to twice as many, it changed by 7% for that jump and by 4% for one of Al in CuAl2. Twice as many images changed it by 2% or less for Mn in Cu and Nb in Al3Nb, by 3 and 12 µΩ·cm (17% and nearly all, of values near zero) for Ir in IrAl and Rh in RhSi, and by 6 to 48% for Co in Cu, Rh, Ir, W and Co2Si, whose electronic state seems to switch on the way. A band of 11 images changed it by at most 5% in five crooked jumps, and twice the broadening raised Mo's by 11%. On unrelaxed jumps in PBEsol, a rough second route through the program's own linear response gave the force at the top within about 15% in Cu and Al and 35% in Mo. The single relaxation time is untested, and matters most where electrons and holes nearly cancel.", "lab check": "This method missed its lab check. Against 14 firmly measured effective charges times resistivities, nearly all in noble or simple metals, the main method had the wrong sign in 1 (sodium, whose cold cell distorted), and erred by a factor of 1.7 on average, with a wrong sign counted as tenfold. Against 14 less certain ones it had the wrong sign in 4, and the factor was 3.3. In transition metals its sign was wrong in 3 of 4. Most measurements include the direct force, and laboratories differ severalfold. We found none for Ru, Mo, Rh, Ir, W or a compound.", "host": {"formula": "Al3Zr", "structure": "D023", "space group": "I4/mmm (139)", "a, b and c in r²SCAN, Å": [4.002, 4.002, 17.221]}, "jump": {"sites": "from the Zr site to another", "length, Å": 4.09, "in units of a, b and c": [0.0, 0.0, -0.24], "its path, in r²SCAN": "With its copies this jump leads only among a few sites, so it carries no matter by itself. The path bends 1.5 Å off the straight line."}, "result": {"about": "K is the current's work over the whole jump, divided by the jump's length, the charge e and the current density. It's negative where the atom is pushed along the electrons' flow, towards the anode, and K over the metal's resistivity is the wind's part of this jump's effective charge Z*. The field's direct force isn't in it. An element's measured Z* combines all the jumps that carry it through the crystal, and a solute's also has the flow of vacancies around it.", "the wind's coefficient K, in µΩ·cm, for a current along the jump": {"r²SCAN": -311, "PBEsol": -313, "RPBE": -325, "LAK": -312}, "K with the Fermi level 0.05 eV lower and higher, in r²SCAN": [-341, -279], "direction": "As calculated, with the current along the jump, the wind pushes it along the electrons' flow in each method, and their range is 4% of their mean. K's real sign may be the opposite, since this method often had the wrong sign against the few, uncertain measurements in transition metals. This record's doubts may reach the sign too.", "the size of its mean force at 10 MA/cm², in r²SCAN, eV/µm": 0.31, "the highest energy over the start, with no current, eV": {"r²SCAN": 5.94, "PBEsol": 6.07, "RPBE": 5.63}, "rates": {"about": "The common logarithm of (kT/h) exp(−E/kT), per second, for this jump once the vacancy is there, with the highest energy as E. The prefactor is assumed, so it may be a power of ten or two off. In our tests, larger cells changed such barriers by up to 7%, or by up to about 2.5 powers of ten at 105 °C.", "105 °C": {"r²SCAN": -66.3, "PBEsol": -68.0, "RPBE": -62.1}, "400 °C": {"r²SCAN": -31.3, "PBEsol": -32.3, "RPBE": -29.0}}}, "along the path, in r²SCAN": {"the atom's progress along the jump at each image, Å": [-0.02, -0.07, -0.11, -0.13, -0.13, -0.08, 0.01, 0.16, 0.36, 0.59, 0.84, 1.1, 1.33, 1.54, 1.71, 1.86, 2.0, 2.15, 2.33, 2.54, 2.77, 3.02, 3.28, 3.52, 3.75, 3.94, 4.08, 4.17, 4.21, 4.22, 4.19, 4.15, 4.11], "energy at each image, eV": [0.0, 0.36, 1.14, 1.94, 2.51, 2.8, 2.99, 3.4, 4.18, 5.07, 5.7, 5.93, 5.89, 5.84, 5.88, 5.89, 5.88, 5.87, 5.87, 5.86, 5.85, 5.81, 5.54, 4.94, 4.12, 3.39, 3.0, 2.8, 2.5, 1.94, 1.14, 0.36, 0.0], "K in each stretch between images, µΩ·cm (none where the atom advances under 0.08 Å, though the work there counts in the whole)": [null, null, null, null, null, -13, -80, -90, -238, -229, -209, -488, -599, -712, -924, -1034, -990, -900, -654, -467, -390, -187, -249, -235, -96, -100, -25, null, null, null, null, null], "its nearest atoms in r²SCAN, Å": {"at the start": ["4 Al at 2.82", "4 Al at 2.86", "4 Al at 3.01"], "at the top": ["1 Al at 2.63", "1 Al at 2.72", "1 Al at 2.74", "1 Al at 2.83", "1 Al at 2.86", "1 Al at 3.06", "1 Al at 3.10", "1 Al at 3.12", "1 Zr at 3.16"]}, "the whole defect's resistivity, µΩ·cm per at.%": {"by our script, with Ziman's formula, along the jump": {"at the start": 74.3, "at the middle image": 213.0}, "at the start, as a mean over directions": {"by that formula": 49.9, "by the program's own solver, in r²SCAN": 45.8}}}, "doubts": ["Some of these results are doubtful; see the notes after them."], "series": ["The electrons' wind on the host atoms in conductors for wiring"], "structures, in r²SCAN": {"crystal": {"primitive vectors, Å": [[0.0, -4.0022, 0.0], [-4.0022, 0.0, 0.0], [2.0011, -2.0011, -8.6106]], "atoms, Å": ["Zr -2.0011 -2.0011 -6.5657", "Zr 0 -4.0022 -2.0449", "Al -2.0011 0 0", "Al 0 -2.0011 0", "Al 0 -2.0011 -4.3053", "Al -2.0011 -4.0022 -4.3053", "Al -2.0011 -2.0011 -2.1613", "Al 0 -4.0022 -6.4493"], "supercell, in primitive vectors": [[0, 3, 0], [-3, 0, 0], [1, 2, 1]]}, "the jump's two sites, Å": [[-2.0011, -2.0011, -6.5657], [-2.0011, -2.0011, -10.6555]], "the atom and its nearest at the start, from its first site": ["Zr -0.001 0 0.015", "Al 1.992 1.992 0.1", "Al -1.993 -1.993 0.098", "Al -1.994 1.992 0.098", "Al 1.992 -1.994 0.098", "Al -1.948 0 -2.079", "Al 0 -1.948 -2.079", "Al -0.002 1.946 -2.082", "Al 1.946 -0.002 -2.082", "Al 0.001 2.008 2.262", "Al 2.008 0.001 2.262", "Al 0 -2.009 2.262", "Al -2.009 0 2.262", "Zr 0 4.002 -0.006", "Zr -4.003 -0.002 -0.005", "Zr -0.002 -4.003 -0.005", "Zr 4.002 -0.001 -0.006", "Al 0.001 0.001 4.415"], "the atom and its nearest at the top, from its first site": ["Zr -1.3 0.178 -2.666", "Al 0.228 2.169 -1.878", "Al 0.01 -2.112 -2.011", "Al -2.107 2.089 -4.461", "Al -3.164 -1.865 -2.075", "Al -1.916 -2.032 -4.377", "Al -3.738 1.943 -2.113", "Al -1.831 1.801 -0.083", "Al 1.743 -0.014 -2", "Zr -4.107 -0.086 -4.082", "Al -1.724 -1.769 0.094", "Al -2.011 0.006 -6.294", "Zr -4.018 -0.05 -0.078", "Al -1.963 3.959 -2.04", "Al 1.885 1.832 -4.169", "Al 1.861 -1.878 -4.173", "Zr 0.003 3.985 -4.087", "Al 0.043 1.981 -6.295", "Al -1.946 -4.159 -2.052", "Al 0.072 -2.043 -6.323"]}, "notes_on_the_results": {"doubts": ["Even the cell's outer half moves by 0.18 Å (rms), so the strain fills the cell. The host may have distorted as a whole, and then neither K nor the energies are a lone jump's.", "Another atom moves 2.5 Å from its site on the way."]}, "run_times": ["r²SCAN relaxation of the perfect crystal (8 atoms): 19 s on 8 vCPUs (AMD EPYC).", "r²SCAN relaxations and nudged elastic band in the DFT code (71 atoms): 2,928 s on 16 vCPUs (AMD EPYC).", "r²SCAN single points along a jump, with their models in local orbitals, in the DFT code (71 atoms): 7,236 s on 16 vCPUs (Intel Xeon 6975P-C).", "PBEsol stresses of the perfect crystal, for its volume, in the DFT code (8 atoms): 44 s on 8 vCPUs (AMD EPYC).", "PBEsol single points along a jump, with their models in local orbitals, in the DFT code (71 atoms): 6,342 s on 16 vCPUs (Intel Xeon 6975P-C).", "RPBE stresses of the perfect crystal, for its volume, in the DFT code (8 atoms): 45 s on 8 vCPUs (AMD EPYC).", "RPBE single points along a jump, with their models in local orbitals, in the DFT code (71 atoms): 3,831 s on 16 vCPUs (AMD EPYC).", "LAK stresses of the perfect crystal, for its volume, in the DFT code (8 atoms): 39 s on 8 vCPUs (AMD EPYC).", "LAK single points along a jump, with their models in local orbitals, in the DFT code (71 atoms): 21,858 s on 16 vCPUs (Intel Xeon).", "r²SCAN residual resistivity in the DFT code (71 atoms): 93 s on 16 vCPUs (AMD EPYC)."]}